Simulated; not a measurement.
{"formula": "Rb4HgF6", "space_group": "R-3c", "property": "Bader charges", "method": {"name": "r²SCAN, with Bader's analysis of the density", "program": "our DFT code", "known_error": "In our tests on over 100 crystals, our DFT code's and VASP's mean charges of an element differed by 0.01 e in the median, and by about 0.3 e at most, in perchlorates, where our DFT code's match a calculation with all the electrons."}, "notes": ["A Bader charge is not an oxidation state: in a salt it's usually smaller, and in an alloy it also counts how the atoms share the space.", "Our own script averages the atoms' charges, and gives any maximum of the density on a bond between two like atoms of a non-metal or metalloid to those atoms.", "The values leave out spin–orbit coupling.", "The remaining notes are on the crystal's structure and ground state.", "The gap of a halide in r²SCAN is typically 25 to 35% too narrow, by our tests."], "values": {"mean_charges_e": {"Rb": 0.9, "Hg": 1.23, "F": -0.8}, "mean_basin_volumes_Å3": {"Rb": 25.7, "Hg": 17.1, "F": 16.7}}, "structure": {"cell": {"a": 10.728, "c": 13.456}, "sites": [["Rb", "6a", 0, 0, 0.25], ["Rb", "18e", 0.3666, 0, 0.25], ["Hg", "6b", 0, 0, 0], ["F", "36f", 0.0255, 0.1869, 0.3993]], "relaxed_in": "r²SCAN", "starting_structure": "a calculated one from the Alexandria database"}, "ground_state": {"method": "r²SCAN", "program": "our DFT code", "energy_above_hull_meV_per_atom": 0, "magnetic_order": "none"}, "run_times": {"this_property": ["Our DFT code, r²SCAN single point with Bader charges (22 atoms, 108 k-points): 16 s on 4 vCPUs (AMD EPYC)."]}}